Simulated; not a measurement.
{"formula": "Ba3Sc2O5Se", "space_group": "P4/mmm", "property": "Seebeck coefficient against doping and temperature", "of": {"carriers": "holes"}, "method": {"name": "Boltzmann equation at a constant relaxation time, on r²SCAN's bands with spin–orbit coupling", "program": "The DFT code and BoltzTraP2 26.3.1", "known_error": "In our only tests with gaps over 1 eV in r²SCAN, on three oxides and TiCoSb, whose gaps reach 2.2 eV, it fell short of all 14 measured coefficients, typically by a third. Our checks add no k-points between the lines that a note describes, so a value can occasionally be off by several times what they show, above all where many bands cross near an edge, as in a supercell."}, "notes": ["Each mass is that of one parabolic band with as many holes and the same conductivity or Seebeck coefficient.", "While one sign of carrier conducts, the coefficient depends on how the relaxation time changes with energy, and not on its length. The second set of values has scattering in proportion to the density of states, which in doped crystals missed measurements by more, nearly always falling short, and sometimes had the wrong sign.", "Doping only moves the Fermi level in the static crystal's bands, which is crude at 10²¹ per cm³. Phonon drag and polarons are left out, and whether the crystal can be so doped or so heated isn't calculated.", "The remaining notes are on the crystal's structure and ground state.", "The gap in r²SCAN is typically 20 to 30% too narrow, by our tests."], "caution": "Some of these results are doubtful; see the notes after them.", "values": {"net_doping_per_cm3": [1e+18, 1e+19, 1e+20, 1e+21], "seebeck_coefficient_microvolt_per_K": {"300 K": [532, 334, 146, 57], "600 K": [626, 428, 238, 109], "900 K": [696, 498, 305, 145]}, "seebeck_coefficient_with_scattering_by_density_of_states_microvolt_per_K": {"300 K": [501, 304, 114, 12], "600 K": [572, 374, 180, 45], "900 K": [627, 429, 235, 87]}, "seebeck_coefficient_by_axis_microvolt_per_K": {"a": {"300 K": [532, 335, 146, 57], "600 K": [626, 428, 238, 109], "900 K": [696, 498, 305, 145]}, "c": {"300 K": [438, 239, 47, 58], "600 K": [522, 325, 136, 56], "900 K": [589, 391, 200, 68]}}, "conductivity_over_relaxation_time_1e18_per_ohm_m_s": {"300 K": [0.023, 0.23, 2.1, 14], "600 K": [0.019, 0.19, 1.8, 14], "900 K": [0.016, 0.16, 1.6, 14]}, "conductivity_over_relaxation_time_by_axis_1e18_per_ohm_m_s": {"a": {"300 K": [0.034, 0.34, 3.1, 21], "600 K": [0.028, 0.28, 2.7, 21], "900 K": [0.024, 0.24, 2.4, 21]}, "c": {"300 K": [0.0004, 0.0037, 0.018, 0.031], "600 K": [0.00015, 0.0014, 0.01, 0.03], "900 K": [7.9e-05, 0.00077, 0.0065, 0.027]}}, "fermi_level_below_the_valence_band_top_eV": {"300 K": [-0.1, -0.04, 0.03, 0.21], "600 K": [-0.26, -0.14, -0.01, 0.19], "900 K": [-0.44, -0.26, -0.08, 0.17]}, "conductivity_mass_in_electron_masses": {"300 K": [1.2, 1.2, 1.3, 2.0], "600 K": [1.5, 1.5, 1.6, 2.0], "900 K": [1.7, 1.7, 1.8, 2.0]}, "seebeck_mass_in_electron_masses": {"300 K": [1.3, 1.3, 1.3, 1.9], "600 K": [1.4, 1.4, 1.4, 2.0], "900 K": [1.6, 1.6, 1.6, 1.9]}, "highest_power_factor_over_relaxation_time_1e10_W_per_m_K2_s": {"300 K": 4.7, "600 K": 17, "900 K": 29}, "doping_at_that_power_factor_per_cm3": {"300 K": 1e+21, "600 K": 1e+21, "900 K": 1e+21}, "seebeck_coefficient_at_that_power_factor_microvolt_per_K": {"300 K": 57, "600 K": 109, "900 K": 145}, "with_a_coefficient_of_at_least_100_microvolt_per_K": {"highest_power_factor_over_relaxation_time_1e10_W_per_m_K2_s": {"300 K": 4.5}, "doping_at_that_power_factor_per_cm3": {"300 K": 8e+19}, "seebeck_coefficient_at_that_power_factor_microvolt_per_K": {"300 K": 166}}, "gap_of_these_bands_eV": 2.73}, "structure": {"cell": {"a": 4.169, "c": 11.54}, "sites": [["Ba", "1a", 0, 0, 0], ["Ba", "2g", 0, 0, 0.3431], ["Sc", "2h", 0.5, 0.5, 0.1713], ["O", "1c", 0.5, 0.5, 0], ["O", "4i", 0, 0.5, 0.195], ["Se", "1d", 0.5, 0.5, 0.5]], "relaxed_in": "r²SCAN", "starting_structure": "a calculated one, made by putting other elements into a structure from the Materials Project or the Crystallography Open Database and relaxing it with the learned potential PET-OMat"}, "ground_state": {"method": "r²SCAN", "program": "dft", "energy_above_hull_meV_per_atom": 0, "magnetic_order": "none"}, "notes_on_the_results": {"notes": ["The bands have a gap of 2.73 eV, against a gap of 2.87 eV without spin–orbit coupling.", "Within 0.3 eV of their top, the valence bands have maxima at Γ (one valley) and at Γ (one valley, 0.25 eV lower).", "The sums count the calculated bands' states within 1.2 eV of the band edges, with BoltzTraP2's limit on the Fermi function's argument (fd._FD_XMAX) set to 60. For the second set, our script finds the mean squared velocity at each energy in bins of 0.005 meV, on up to eight randomly shifted k-meshes.", "BoltzTraP2 interpolated the bands from 478 k-points that symmetry leaves distinct, and misses further points near the edges by about 1 meV. The crystal's lattice planes lie up to 11.5 Å apart, so each k-point near a band edge was put on a line of 16 across the zone, at right angles to those planes. As a check, the sums were repeated with lines of half as many, and with a Fourier series that is smoother from one line to the next, each time with other random shifts. That changes the given tables of Seebeck coefficients and conductivities by 5% or less, with a coefficient's size taken as at least 86 μV/K and at most 500.", "The values without an axis are for grains of all orientations side by side. It can conduct under 5% as well along c as it does at best, so the coefficient there is of little use.", "The highest power factor is sought among the dopings of 10¹⁷ to 10²¹ per cm³ that give the coefficient the carriers' own sign, and leave the Fermi level within 0.5 eV of the gap. At 300, 600 and 900 K it is still rising at one of those limits. At 300 K its coefficient is under 100 μV/K in size, so the carriers' own conduction of heat would leave a poor thermoelectric."]}, "run_times": {"this_property": ["r²SCAN+SOC single point with band energies, 3 runs (11 atoms, 50 k-points): from 12 s (bands at 23 k-points) to 23 s (bands at 30 k-points) on 16 vCPUs (Intel Xeon), summing to 55 s.", "r²SCAN+SOC single point with band energies, 2 runs (11 atoms, 50 k-points): 37 s (bands at 187 k-points) and 44 s (bands at 188 k-points) on 16 vCPUs (Intel Xeon).", "BoltzTraP2, band interpolation and Boltzmann transport, 3 runs (11 atoms, 10 bands): from 22 s (259 irreducible k-points) to 32 s (478 irreducible k-points) on 4 vCPUs (Intel Xeon), summing to 79 s.", "BoltzTraP2, band interpolation and search for valleys (11 atoms, 10 bands, 109 irreducible k-points): 2 s on 4 vCPUs (AMD EPYC).", "Together these used 42 vCPU-minutes."]}}